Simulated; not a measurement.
{"formula": "CaMgSn", "space_group": "Pnma", "property": "plasma frequency and Fermi velocity", "method": {"name": "r²SCAN", "program": "The DFT code and BoltzTraP2 26.3.1", "known_error": "In our tests on 28 metals, its plasma frequencies missed the measured ones by 13% in the median and were mostly too high, most of all in the magnets Fe and FeSn, at 1.7 and 2.6 times the measured."}, "notes": ["BoltzTraP2 interpolated the bands from 762 irreducible k-points. The sums over the Fermi surface are at 300 K, without spin–orbit coupling. The plasma frequency is Drude's, unscreened. All electrons are taken to have one mean free path λ, which isn't calculated. Correlations that make electrons heavier are left out."], "caution": "Some of these results are doubtful; see the notes after them.", "structure": {"cell": {"a": 7.871, "b": 4.695, "c": 8.745}, "sites": [["Ca", "4c", 0.0188, 0.25, 0.1837], ["Mg", "4c", 0.1432, 0.25, 0.5635], ["Sn", "4c", 0.2664, 0.25, 0.8849]], "relaxed_in": "r²SCAN", "starting_structure": "a measured one from the Crystallography Open Database"}, "values": {"plasma_frequency_eV": 0.44, "rms_fermi_velocity_1e5_m_per_s": 2.47, "resistivity_times_mean_free_path_1e-16_ohm_m2": 681, "lowest_plasma_frequency_eV": 0.35, "highest_plasma_frequency_eV": 0.5, "resistivity_times_mean_free_path_along_best_axis_1e-16_ohm_m2": 579, "resistivity_times_mean_free_path_along_worst_axis_1e-16_ohm_m2": 904}, "ground_state": {"method": "r²SCAN", "program": "dft", "energy_above_hull_meV_per_atom": 0, "magnetic_order": "none"}, "notes_on_the_results": {"notes": ["The plasma frequency is 0.50 eV along a, 0.46 along c and 0.35 along b, with a root mean square of 0.44.", "The resistivity times λ is 579 × 10⁻¹⁶ Ω m² along c, 637 along a and 904 along b, with a harmonic mean of 681.", "In this method it has few carriers, whose number rests on a slight overlap of the bands, so these figures are only rough.", "The remaining notes are on the crystal's structure and ground state.", "Learned potentials relaxed some other structures of this formula and put them higher, and DFT didn't calculate them, so one may still be lower.", "The ground state's bands, in r²SCAN, touch or overlap only slightly, and that functional can close a real gap."]}, "run_times": {"this_property": ["r²SCAN single point with band energies, 7 runs (12 atoms, 144 k-points): from 9 s (bands at 52 k-points) to 56 s (bands at 762 k-points) on 16 vCPUs (AMD EPYC), summing to 3.4 min.", "BoltzTraP2, band interpolation and Boltzmann transport, 4 runs (12 atoms, 5 bands): from 2 s (52 irreducible k-points) to 6 s (762 irreducible k-points) on 4 vCPUs (AMD EPYC), summing to 14 s.", "Together these used 56 vCPU-minutes."]}}